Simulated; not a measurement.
{"material": "amorphous Si₆₀B₂₆Al₁₄ oxide", "nominal_atomic_percent": {"Al": 5.0, "B": 9.29, "O": 64.29, "Si": 21.43}, "how_its_cells_were_made": "The learned potential PET-MAD-S 1.6 cooled 6 melts of about 98 atoms (starting temperature 4100 to 4500 K) at 110 to 120 K/ps, with its pressure corrected to DFT's, to 45% of their starting temperature, and then to 300 K in a few ps. VASP, in r²SCAN+rVV10 without spin, then relaxed each glass's atoms and volume at 0 K. Springs kept the hot anions from pairing. So fast a quench leaves more disorder than a real glass has, and the composition may really crystallise or unmix.", "cell": "Number 2 of 6. One cell's values scatter about the glass's.", "atoms_in_the_cell": {"Al": 5, "B": 9, "O": 63, "Si": 21}, "structure": {"method": "A learned potential's quench, last relaxed in r²SCAN+rVV10 by our DFT code.", "cubic_cell_side_angstrom": 11.101, "positions_angstrom": {"Al": [[10.03, 8.71, 7.63], [2.46, 0.2, 9.33], [0.81, 2.86, 9.24], [4.81, 8.62, 2.42], [0.21, 1.37, 0.2]], "B": [[7.48, 5.51, 5.56], [7.64, 3.75, 1.6], [7.29, 1.07, 5.22], [3.58, 10.62, 0.93], [1.28, 7.08, 8.05], [7.24, 8.65, 1.07], [9.42, 10.76, 9.0], [7.83, 0.9, 7.6], [8.13, 5.46, 3.25]], "O": [[2.6, 7.22, 8.19], [0.06, 8.88, 0.19], [10.64, 6.41, 11.04], [4.39, 0.0, 5.99], [6.49, 1.99, 4.59], [5.02, 2.54, 6.63], [4.25, 6.98, 2.33], [1.23, 1.88, 1.44], [10.48, 10.15, 8.47], [4.48, 9.43, 3.89], [2.15, 3.45, 10.15], [4.21, 9.45, 1.04], [4.71, 7.3, 9.79], [9.98, 10.97, 4.45], [8.85, 10.17, 10.14], [3.56, 5.08, 0.59], [10.72, 7.6, 2.38], [2.59, 5.07, 3.04], [7.61, 3.02, 9.88], [9.0, 9.3, 6.38], [8.88, 0.8, 8.46], [0.36, 1.83, 5.41], [0.63, 3.3, 7.6], [6.79, 8.03, 8.37], [3.41, 0.36, 2.02], [8.38, 6.5, 2.39], [7.46, 10.89, 4.75], [3.76, 5.0, 8.99], [5.27, 9.82, 9.48], [10.27, 0.14, 0.84], [0.86, 10.34, 5.93], [1.0, 1.13, 9.67], [9.52, 7.49, 8.74], [4.14, 0.88, 8.54], [6.76, 4.39, 5.83], [0.56, 6.11, 8.64], [3.03, 8.84, 5.99], [2.25, 10.06, 8.19], [7.51, 4.34, 2.82], [4.59, 3.97, 4.45], [8.74, 8.89, 1.27], [7.97, 1.44, 6.37], [6.94, 8.3, 10.92], [8.43, 5.59, 4.57], [8.75, 4.04, 0.84], [9.38, 4.91, 9.41], [4.91, 6.57, 7.24], [5.69, 8.81, 6.13], [1.33, 0.25, 3.54], [6.07, 0.99, 10.51], [6.58, 0.43, 7.95], [2.82, 2.42, 3.45], [0.69, 8.11, 7.25], [6.57, 8.68, 2.17], [2.06, 3.93, 5.4], [7.32, 6.67, 6.24], [3.09, 11.04, 10.85], [8.8, 8.7, 3.92], [1.83, 6.93, 1.21], [10.42, 2.76, 10.38], [4.89, 3.25, 10.4], [2.52, 1.71, 6.82], [6.67, 2.88, 1.2]], "Si": [[3.01, 3.88, 4.06], [0.34, 7.43, 0.92], [0.38, 0.32, 4.83], [5.57, 0.24, 9.18], [4.06, 1.28, 6.9], [1.79, 9.41, 6.84], [10.24, 6.27, 9.46], [6.18, 7.53, 6.96], [9.03, 3.66, 10.39], [4.0, 6.5, 8.56], [4.41, 9.55, 5.44], [6.29, 2.57, 10.76], [5.91, 8.37, 9.69], [3.54, 4.17, 10.36], [9.16, 7.89, 2.63], [1.36, 2.75, 6.29], [5.74, 3.24, 5.33], [9.83, 9.83, 0.28], [8.8, 9.97, 4.94], [3.09, 6.04, 1.81], [2.18, 1.24, 2.56]]}}, "density": {"method": "The volume that VASP's r²SCAN+rVV10 gave after the learned potential's quench.", "known_error": "It was 4% from the measured density (root mean square) in 45 oxide glasses and dense films.", "g_per_cm3": 2.22}, "thermal_conductivity": {"method": "Calculated by the harmonic theory of Allen and Feldman, in r²SCAN+rVV10 without spin, by our plane-wave PAW DFT code. That relaxed the cell's atoms again at its volume, to 0.003 eV/Å, and found its force constants by perturbation theory, at 500 eV and Γ. They were interpolated to 4×4×4 wavevectors, with the long-ranged forces of the Born charges. A mode's diffusivity sums its couplings to the others by the heat flux, and we gave that sum's delta function a Gaussian's standard deviation of 1.6 meV, which is four spacings of the lower half of the modes. The modes have Bose–Einstein statistics, and the structure is frozen at every temperature. Anharmonicity, the long free paths of sound waves, any electrons' heat and a film's interfaces are left out.", "known_error": "It usually reads low, and it failed its check on films. For about 55 bulk oxide glasses at room temperature, it gave a median 0.8 of the measured value, and 0.65 to 1.1 for eight in ten. About a quarter of those were measured as diffusivities, which we multiplied by our own heat capacities. For 19 oxide and nitride films the median was 0.8 too, but that range was 0.5 to 1.6, and it predicted the changes between one laboratory's films no better than assuming none. In–Zn and In–Ga–Zn oxides read 0.45 to 0.75, and no oxide of Hf or Zr could be checked. Other temperatures are nearly unchecked, and the cold values can be much lower still, as Si₃N₄'s was at 100 K.", "at_300_k_w_per_m_k": 0.804, "along_x_y_and_z_at_300_k_w_per_m_k": [0.743, 0.83, 0.838], "by_temperature_w_per_m_k": {"100 K": 0.398, "150 K": 0.551, "200 K": 0.661, "250 K": 0.742, "300 K": 0.804, "400 K": 0.89, "500 K": 0.945, "600 K": 0.981}}, "dielectric_response": {"method": "Perturbation theory in r²SCAN+rVV10 by our DFT code, on a shifted 2×2×2 mesh, with the ions' part from the harmonic modes at Γ. One soft mode can dominate that part in a cell.", "known_error": "These weren't themselves checked against measurements. In 356 oxide cells both constants were a median 2% above those of a method in VASP, whose static constant erred by about 25% against measured oxides. That one was 1.6 to 1.8 times too high for five of nine films with much La or Zr, and only 0.4 to 0.6 of the four highest measured constants, those of Nb₂O₅, SrTa₂O₆, LaLuO₃ and a bismuth borate.", "electronic_dielectric_constant": 2.21, "static_dielectric_constant": 4.12, "mean_born_charges_e": {"Al": 2.68, "B": 2.21, "O": -1.61, "Si": 3.23}}, "run_times": ["r²SCAN+rVV10 relaxation, perturbation theory with a field and Allen–Feldman sums in our DFT code (98 atoms): 401 s on 16 vCPUs (AMD EPYC)."]}